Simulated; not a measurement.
{"formula": "Hf2ZrCo2Pd2As4", "space_group": "Pm", "property": "orbital make-up of the electronic states", "method": {"name": "r²SCAN, with Löwdin's projections of the states", "program": "our DFT code", "known_error": "In our tests on 61 crystals, our DFT code and VASP agreed within 0.05 eV on a centre and 1 point on a share nine times in ten, but another choice of orbitals often changes a share by 10 to 60% of itself, and typically moves a centre by 0.1 eV, or by 0.3 for an early metal's d and 0.7 for a metal's p."}, "notes": ["Our DFT code projects the states on free atoms' orbitals, made orthogonal by Löwdin's method, and our own script averages over energy, so counts and shares are approximate.", "A shell's centre is the mean energy of the middle 80% of its filled states, over all its element's atoms, and its marks are the means around their 10% and 90% points. Its count includes its share of the bonds, so a formally empty shell has one too.", "Energies are from the Fermi level, and states are counted down to −12 eV, or −17 for Hf 5d, Zr 4d, As 4s and As 4p. A shell may have gaps between its marks, so its centre is a mean and needn't be a level. Weight in a distant band can pull a mark far out, and the centre too.", "Densities of states are of both spins, and are converged to about 5%, except beside narrow peaks and in dips. Those at the Fermi level are averaged over about 0.1 eV, so beside a steep edge they take in its tail.", "The rest of the states lies in shells that aren't named, such as most elements' outer s, or in no orbital, as between the atoms. Most metals' empty p shells aren't projected on, so their neighbours' counts and shares take in part of that weight.", "These states are calculated without spin–orbit coupling, which would split Hf 5d.", "The remaining notes are on the crystal's structure and ground state.", "r²SCAN puts the magnetic metals Cr, Fe and Co too low in energy beside many of their compounds, so one that has been made can seem unstable, most of all where that element is among its competing phases.", "r²SCAN can give a metal moments that are too large, or that the real one lacks, and can choose the wrong order."], "caution": "The crystal's structure or ground state is in some doubt; see the notes after the results.", "values": {"filled_shells": {"Hf 5d": {"electrons_per_atom": 3.1, "centre_eV": -3.09, "lower_mark_eV": null, "upper_mark_eV": -0.7}, "Zr 4d": {"electrons_per_atom": 3.1, "centre_eV": -2.89, "lower_mark_eV": -7.6, "upper_mark_eV": -0.6}, "Co 3d": {"electrons_per_atom": 7.9, "centre_eV": -2.05, "lower_mark_eV": -4.2, "upper_mark_eV": -0.7}, "Pd 4d": {"electrons_per_atom": 9.2, "centre_eV": -3.6, "lower_mark_eV": -5.4, "upper_mark_eV": -1.7}, "As 4s": {"electrons_per_atom": 1.5, "centre_eV": -12.2, "lower_mark_eV": -13.0, "upper_mark_eV": -8.1}, "As 4p": {"electrons_per_atom": 3.7, "centre_eV": -4.33, "lower_mark_eV": -6.4, "upper_mark_eV": -1.3}}, "states_at_the_fermi_level_per_eV_per_atom": 0.33, "mean_states_per_eV_per_atom_in_ranges_from_the_fermi_level": {"−1.5 to 0 eV": 0.69, "−0.3 to 0 eV": 0.35, "0 to 0.3 eV": 0.38, "0 to 1.5 eV": 0.46}, "shares_at_the_fermi_level_percent": {"Co 3d": 39, "Hf 5d": 23, "As 4p": 14, "Zr 4d": 11, "Pd 4d": 8, "As 4s": 1, "the rest": 5}, "states_at_the_fermi_level_per_eV_per_atom_of_its_element": {"Hf 5d": 0.41, "Zr 4d": 0.4, "Co 3d": 0.71, "Pd 4d": 0.14, "As 4s": 0.011, "As 4p": 0.12}}, "structure": {"cell": {"a": 6.495, "b": 3.898, "c": 7.332, "beta": 92.15}, "sites": [["Hf", "1a", 0, 0, 0], ["Hf", "1b", 0.4549, 0.5, 0.5256], ["Zr", "1a", 0.5106, 0, 0.1389], ["Co", "1a", 0.6081, 0, 0.7755], ["Co", "1b", 0.3486, 0.5, 0.8839], ["Pd", "1a", 0.1268, 0, 0.3935], ["Pd", "1b", 0.8242, 0.5, 0.2641], ["As", "1a", 0.2426, 0, 0.7198], ["As", "1a", 0.7379, 0, 0.4775], ["As", "1b", 0.2262, 0.5, 0.188], ["As", "1b", 0.7183, 0.5, 0.9156]], "relaxed_in": "r²SCAN", "starting_structure": "a calculated one from the Open Quantum Materials Database"}, "ground_state": {"method": "r²SCAN", "program": "our DFT code", "energy_above_hull_meV_per_atom": 44, "magnetic_order": "antiferromagnetic", "kind_of_order_is_decided_in_this_method": false}, "notes_on_the_results": {"notes": ["Part of Hf 5d lies far down, among the s bands, which pull its lower mark down to −8.5 eV, so that isn't given as a value.", "Within 1.5 eV of the Fermi level the density of states, per eV and atom and averaged over about 0.1 eV, is highest (1.04) at −1.05 eV. Within 1.5 eV of the Fermi level it is lowest (0.28) at +0.30 eV.", "The remaining notes are on the crystal's structure and ground state.", "The magnetic order is undecided, since the lowest states are too close to rank with confidence."]}, "run_times": {"this_property": ["Our DFT code, r²SCAN single point with density of states (22 atoms, 162 k-points, 850-point k-mesh for the density of states, spin-polarised): 8.4 min on 16 vCPUs (AMD EPYC)."]}}